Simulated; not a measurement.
{"formula": "AlF3", "space_group": "P4/nmm", "property": "band gap under pressure", "method": {"name": "r²SCAN, from cells of slightly less and more volume with the shape and atoms relaxed, at 0 K", "program": "dft", "known_error": "In our tests of r²SCAN on nine mostly stiff crystals without moments, the gap's dE/d ln V was on average 1.0 eV from the measured one and its dE/dP 7 meV per GPa, though a soft crystal's error per GPa can be many times that."}, "notes": ["The remaining notes are on the crystal's structure and ground state.", "A real form can lie above another if it is made at high pressure or temperature. DFT can also misrank two forms, as r²SCAN puts rutile above anatase, and hcp Co above bcc.", "The gap of a halide in r²SCAN is typically 25 to 35% too narrow, by our tests."], "structure": {"origin_choice": 2, "cell": {"a": 10.2, "c": 7.188}, "sites": [["Al", "2c", 0.25, 0.25, 0.0907], ["Al", "2c", 0.25, 0.25, 0.5876], ["Al", "4d", 0, 0, 0], ["Al", "8i", 0.25, 0.5864, 0.6715], ["F", "2c", 0.25, 0.25, 0.3378], ["F", "2c", 0.25, 0.25, 0.8412], ["F", "4f", 0.75, 0.25, 0.2448], ["F", "8h", 0.1267, 0.8733, 0.5], ["F", "8i", 0.25, 0.0764, 0.5887], ["F", "8j", 0.1212, 0.1212, 0.0909], ["F", "16k", 0.0516, 0.6225, 0.1629]], "relaxed_in": "r²SCAN", "starting_structure": "a measured one from the Crystallography Open Database"}, "values": {"gap_slope_with_pressure_meV_per_GPa": 60.7, "gap_slope_with_log_volume_eV": -7.21, "least_direct_gap_slope_with_log_volume_eV": -7.21, "hydrostatic_bulk_modulus_GPa": 119}, "measured": ["Measured on AlF3 (R-3c): bulk modulus 53.06 GPa (powder, 295 K, diamond-anvil X-ray diffraction)."], "ground_state": {"method": "r²SCAN", "program": "dft", "energy_above_hull_meV_per_atom": 23, "band_gap_eV": 8.61, "magnetic_order": "none"}, "notes_on_the_results": {"notes": ["With 2% less and more volume (steps of 0.02 in ln V), and the shape and atoms relaxed, the pressure changes by +2.47 and −2.28 GPa, which is a bulk modulus of 119 GPa. Each 1% of volume changes a by 0.33% and c by 0.34%.", "The r²SCAN gap changes by +141 meV when squeezed and by −148 meV when stretched, so dE/d ln V is −7.21 eV and dE/dP is 60.7 meV per GPa.", "The gap stays direct, so the least direct gap has nearly the same slope.", "The remaining notes are on the crystal's structure and ground state.", "The crystal lies 23 meV per atom above another structure of this formula, a measured one (COD 1000467) in space group R-3c."]}, "run_times": {"this_property": ["r²SCAN relaxation in a fixed cell, 5 runs (64 atoms, 54 k-points): from 22 s (1 step) to 53 s (4 steps) on 16 vCPUs (AMD EPYC), summing to 3.1 min.", "r²SCAN single point with band energies, 3 runs (64 atoms, 16 k-points, bands at 15 k-points): 18 to 20 s each on 16 vCPUs (AMD EPYC), summing to 57 s.", "Together these used 65 vCPU-minutes."]}}